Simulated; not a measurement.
{"material": "amorphous SiO₂/largely crystalline HfO₂ with an oxide layer of 75% Pb and 25% Cs", "family": "dipole layers between amorphous silica and largely crystalline hafnia", "design": {"dopant": "Cs", "codopant": "Pb", "share": 75}, "added_cations_1e14_per_cm2": {"Cs": 1.81, "Pb": 5.44}, "method": "Learned potentials made this structure. NEP89 quenched the two films, and PET-MAD relaxed them, and then, with every mass set to 25 u, melted the middle of the stack at 5000 K, held it at 3200 K for 4.5 ps, cooled it to 1400 K in 9 ps and then to 100 K, and relaxed it. r²SCAN at 500 eV (PAW, Γ point, dipole correction) then relaxed it for up to 12 steps, towards 0.12 eV/Å. Atoms tagged 0 stayed where the potentials put them, and those tagged 2 moved as one body. The undoped stacks' and crystalline oxides' values were calculated beforehand in the DFT code, with the same PAW files. A threshold shift is the vacuum step of a blank, which is the same stack with a layer of HfO₂, less this stack's.", "check_against_measurements": "This method missed its check: for six elements, differences between mean shifts were 0.32 V off, where 0.25 was allowed and predicting no change gives 0.44. That supports a large change's direction, and not its size. The other quantities are unchecked. No measured shift was compared for Cs. No measured shift was compared for Pb.", "limits": "There is no silicon channel, gate metal or fixed charge, and the layer was put at the interface by hand. The potentials have no explicit long-range electrostatics. PET-MAD's energies favour large dipoles more than r²SCAN's do, so it probably exaggerates differences between layers. The slab's free faces can set its gap. The melt's height is fixed by an assumed volume for each oxide, which the added thickness mostly repeats.", "note": "This is one small glass. Its step scatters from glass to glass by 0.6 to 1.2 V, depending on the layer, so only the mean of many is a prediction. A state's shares are as the DFT code divides it among the atoms, and another division would give other shares.", "zero_of_the_shifts": "The blank only adds HfO₂ to HfO₂, which should shift nothing, yet its vacuum step lies 0.26 ± 0.05 V from that of the stack with no layer, for an unknown cause. So the zero of these shifts is unsure by about that much, and those from the blank were mostly more negative than the measured ones.", "threshold_shift_of_all_cells_V": {"mean": -1.32, "standard_error": 0.08, "cells": 127, "mean_from_the_stack_with_no_layer": -1.052}, "r2SCAN": {"vacuum_step_hafnia_less_silica_eV": -1.104, "slab_gap_eV": 3.239, "highest_filled_state_shares": {"O": 0.94, "Si": 0.05, "Hf": 0.0, "Pb": 0.0, "Cs": 0.0}, "lowest_empty_state_shares": {"O": 0.39, "Si": 0.01, "Hf": 0.05, "Pb": 0.53, "Cs": 0.02}, "threshold_shift_V": -0.899, "largest_force_left_eV_per_angstrom": 0.205, "dopants": {"Cs": {"effective_coordination_number": 7.02, "oxygen_bond_angstrom": 3.148, "share_of_its_oxygens_on_Si": 0.87, "share_of_its_oxygens_on_Hf": 0.13}, "Pb": {"effective_coordination_number": 3.49, "oxygen_bond_angstrom": 2.355, "share_of_its_oxygens_on_Si": 0.33, "share_of_its_oxygens_on_Hf": 0.67}}, "Si_O_Si_bridges": 44, "oxygens_on_one_Si": 8, "O_O_bonds": 0}, "structure_from_the_learned_potentials": {"cell_angstrom": [10.5, 10.5, 31.0], "elements": "O O Si O Si Si Si O O O O Si O O O O O O O Si O Si O Si O Si Si O O Si O Si O O O O O Si O O Si O Si Si O O Si O O O O Si Si O O O Si O Si O O O O O O O O Si O Si Si O Hf O O Hf O Hf O O Hf O Hf O O O O O Hf Hf O O Hf O O O O Hf O O Hf O O O O O O O Hf Hf O O O O Hf O Hf O Hf Hf O O Hf Hf Hf O O Hf O O Hf O Hf O O O O Hf O Hf O O O O O O O Pb O Pb O O Pb Cs Pb Pb Cs O Pb", "tags": "011100011011011010010101011011011011110001000101111110110001100010011101221111111222212112211211212112111122122121222221122211212222211122112121111111111111111", "positions_angstrom": [[1.367, 3.552, 9.459], [1.21, 5.262, 11.547], [6.831, 4.958, 9.949], [4.556, 5.002, 12.916], [2.68, 0.043, 7.664], [1.785, 3.06, 7.963], [7.221, 2.867, 6.348], [4.325, 9.808, 13.507], [8.915, 9.534, 11.442], [1.906, 1.447, 7.896], [6.283, 9.518, 11.794], [4.904, 8.882, 12.337], [5.672, 4.278, 9.051], [0.711, 6.685, 13.887], [5.317, 7.472, 13.019], [3.459, 10.0, 9.01], [3.14, 3.011, 13.663], [0.466, 3.497, 7.038], [2.461, 7.602, 8.99], [1.636, 2.346, 13.547], [6.526, 1.433, 5.947], [1.058, 9.888, 13.806], [8.234, 2.994, 7.7], [7.513, 10.148, 10.961], [9.153, 5.465, 6.97], [5.725, 6.02, 12.492], [7.043, 2.623, 11.923], [6.089, 9.77, 7.181], [7.534, 1.221, 11.334], [3.614, 9.473, 14.959], [8.081, 5.749, 9.289], [10.352, 8.791, 11.208], [1.036, 2.741, 12.068], [5.876, 3.805, 6.561], [1.858, 0.768, 13.54], [10.069, 7.212, 11.46], [6.041, 6.012, 10.915], [1.673, 3.817, 11.02], [10.291, 7.312, 8.283], [7.688, 7.738, 7.758], [4.943, 3.433, 7.872], [10.168, 10.185, 14.559], [8.811, 6.591, 8.091], [9.366, 3.856, 6.818], [3.839, 0.305, 6.516], [3.858, 8.534, 11.152], [5.399, 0.698, 6.913], [3.3, 3.612, 11.102], [9.467, 5.013, 12.959], [7.017, 5.608, 13.332], [2.967, 2.387, 17.346], [0.178, 6.087, 12.553], [8.178, 4.582, 13.795], [5.242, 8.067, 8.971], [7.431, 3.786, 10.887], [0.678, 2.787, 14.775], [3.756, 8.474, 9.542], [8.5, 3.417, 5.428], [6.584, 8.789, 8.348], [3.534, 0.378, 15.78], [2.087, 8.987, 14.688], [1.533, 9.385, 7.368], [3.312, 3.668, 7.661], [7.314, 9.8, 9.397], [5.454, 2.597, 12.269], [0.505, 9.265, 9.76], [5.182, 1.82, 8.103], [3.129, 0.784, 17.324], [7.82, 3.012, 13.331], [4.127, 3.505, 12.479], [1.046, 8.33, 8.546], [0.868, 9.289, 12.328], [8.47, 9.624, 24.037], [4.972, 0.559, 25.564], [8.082, 4.634, 15.41], [1.515, 10.313, 19.902], [1.445, 9.381, 21.85], [4.843, 5.259, 19.782], [6.544, 9.476, 19.87], [4.955, 9.343, 21.939], [10.063, 2.688, 21.482], [10.218, 5.492, 23.756], [1.466, 4.373, 24.041], [3.22, 0.236, 23.753], [3.218, 5.483, 23.746], [10.411, 9.116, 19.686], [10.22, 0.241, 23.745], [7.78, 2.679, 17.56], [1.537, 5.311, 20.192], [6.72, 6.959, 25.138], [1.468, 0.558, 25.566], [1.807, 0.058, 17.896], [4.866, 0.242, 20.3], [1.466, 3.0, 25.515], [3.226, 3.994, 19.851], [3.035, 1.22, 20.372], [4.965, 3.001, 25.519], [8.646, 5.308, 20.194], [3.218, 2.957, 23.559], [4.515, 0.285, 18.111], [6.678, 2.795, 21.339], [8.467, 5.812, 25.572], [1.293, 5.206, 18.063], [1.513, 3.884, 21.86], [10.208, 4.015, 19.975], [0.42, 1.411, 20.304], [10.219, 8.214, 23.558], [6.719, 8.213, 23.555], [6.802, 8.298, 21.466], [10.22, 6.962, 25.143], [4.969, 5.81, 25.56], [1.537, 6.798, 21.662], [10.22, 2.965, 23.558], [8.462, 4.151, 21.926], [3.22, 6.956, 25.134], [3.219, 8.209, 23.55], [10.221, 1.708, 25.139], [6.721, 0.24, 23.747], [6.72, 1.706, 25.143], [3.364, 2.819, 21.488], [6.231, 1.659, 19.686], [8.47, 0.558, 25.565], [1.469, 9.623, 24.036], [3.22, 1.706, 25.143], [10.245, 8.079, 21.381], [4.96, 4.182, 21.761], [8.469, 8.253, 25.511], [3.329, 7.864, 21.361], [4.968, 8.251, 25.508], [8.471, 3.0, 25.513], [4.969, 4.368, 24.04], [6.72, 5.488, 23.749], [8.47, 4.375, 24.043], [8.355, 1.675, 21.3], [5.04, 1.614, 21.857], [8.298, 6.924, 21.268], [1.472, 8.252, 25.509], [4.971, 9.622, 24.037], [3.33, 9.202, 19.924], [7.252, 4.512, 17.297], [1.471, 5.811, 25.567], [8.554, 9.32, 21.942], [6.714, 2.961, 23.562], [3.178, 6.494, 19.777], [6.838, 4.385, 19.873], [10.354, 6.555, 19.883], [5.432, 5.173, 17.834], [0.904, 3.05, 17.587], [4.444, 8.376, 15.752], [10.456, 6.959, 17.667], [8.495, 5.768, 18.149], [5.306, 6.907, 20.987], [6.009, 1.458, 16.567], [2.97, 5.757, 15.466], [8.232, 0.524, 19.159], [5.652, 8.557, 17.615], [8.132, 8.196, 14.526], [7.063, 10.109, 16.842], [9.315, 1.604, 15.176]]}, "structure_after_r2SCAN": {"cell_angstrom": [10.5, 10.5, 31.0], "elements": "O O Si O Si Si Si O O O O Si O O O O O O O Si O Si O Si O Si Si O O Si O Si O O O O O Si O O Si O Si Si O O Si O O O O Si Si O O O Si O Si O O O O O O O O Si O Si Si O Hf O O Hf O Hf O O Hf O Hf O O O O O Hf Hf O O Hf O O O O Hf O O Hf O O O O O O O Hf Hf O O O O Hf O Hf O Hf Hf O O Hf Hf Hf O O Hf O O Hf O Hf O O O O Hf O Hf O O O O O O O Pb O Pb O O Pb Cs Pb Pb Cs O Pb", "tags": "011100011011011010010101011011011011110001000101111110110001100010011101221111111222212112211211212112111122122121222221122211212222211122112121111111111111111", "positions_angstrom": [[1.367, 3.552, 9.459], [1.43, 5.233, 11.589], [6.866, 4.908, 9.937], [4.811, 4.804, 12.919], [2.68, 0.043, 7.664], [1.785, 3.06, 7.963], [7.221, 2.867, 6.348], [4.561, 9.818, 13.428], [8.996, 9.44, 11.449], [1.906, 1.447, 7.896], [6.43, 9.275, 11.756], [5.0, 8.779, 12.3], [5.672, 4.278, 9.051], [0.676, 6.652, 13.871], [5.252, 7.34, 13.009], [3.459, 10.0, 9.01], [3.25, 2.947, 13.595], [0.466, 3.497, 7.038], [2.461, 7.602, 8.99], [1.759, 2.268, 13.496], [6.526, 1.433, 5.947], [1.28, 9.804, 13.853], [8.234, 2.994, 7.7], [7.596, 10.048, 10.964], [9.153, 5.465, 6.97], [5.86, 5.947, 12.512], [7.106, 2.539, 11.863], [6.089, 9.77, 7.181], [7.623, 1.106, 11.376], [3.941, 9.494, 14.911], [8.081, 5.749, 9.289], [10.449, 8.746, 11.226], [1.154, 2.671, 12.019], [5.876, 3.805, 6.561], [2.016, 0.695, 13.48], [10.233, 7.146, 11.366], [6.134, 5.964, 10.932], [1.786, 3.776, 11.005], [10.291, 7.312, 8.283], [7.688, 7.738, 7.758], [4.943, 3.433, 7.872], [10.484, 10.07, 14.751], [8.811, 6.591, 8.091], [9.366, 3.856, 6.818], [3.839, 0.305, 6.516], [3.889, 8.534, 11.145], [5.399, 0.698, 6.913], [3.413, 3.564, 11.041], [9.588, 4.907, 12.726], [7.208, 5.668, 13.334], [3.454, 2.28, 17.436], [0.29, 6.032, 12.486], [8.346, 4.55, 13.665], [5.242, 8.067, 8.971], [7.469, 3.673, 10.783], [0.828, 2.716, 14.728], [3.756, 8.474, 9.542], [8.5, 3.417, 5.428], [6.584, 8.789, 8.348], [3.94, 0.408, 15.7], [2.425, 8.941, 14.642], [1.533, 9.385, 7.368], [3.312, 3.668, 7.661], [7.314, 9.8, 9.397], [5.514, 2.412, 12.141], [0.505, 9.265, 9.76], [5.182, 1.82, 8.103], [3.651, 0.705, 17.28], [7.833, 3.029, 13.248], [4.25, 3.38, 12.409], [1.046, 8.33, 8.546], [0.938, 9.209, 12.386], [9.363, 9.415, 23.938], [5.865, 0.35, 25.465], [8.472, 4.59, 15.272], [2.33, 10.115, 19.86], [2.316, 9.152, 21.764], [5.708, 5.135, 19.712], [7.37, 9.342, 19.766], [5.812, 9.18, 21.842], [10.91, 2.507, 21.372], [11.11, 5.283, 23.657], [2.358, 4.164, 23.942], [4.113, 0.027, 23.654], [4.111, 5.274, 23.647], [11.26, 8.857, 19.602], [11.113, 0.032, 23.646], [8.758, 2.626, 17.402], [2.421, 5.138, 20.063], [7.613, 6.75, 25.039], [2.361, 0.349, 25.467], [2.434, -0.172, 17.853], [5.666, 0.063, 20.2], [2.358, 2.791, 25.416], [4.129, 3.837, 19.765], [3.827, 1.017, 20.404], [5.858, 2.792, 25.42], [9.51, 5.127, 20.074], [4.11, 2.748, 23.46], [5.06, 0.195, 18.044], [7.54, 2.633, 21.191], [9.36, 5.602, 25.473], [2.09, 5.184, 17.982], [2.376, 3.682, 21.748], [11.07, 3.804, 19.836], [1.224, 1.17, 20.277], [11.111, 8.006, 23.46], [7.612, 8.004, 23.456], [7.666, 8.152, 21.362], [11.112, 6.753, 25.044], [5.862, 5.601, 25.462], [2.424, 6.585, 21.574], [11.113, 2.756, 23.459], [9.321, 3.971, 21.809], [4.113, 6.747, 25.035], [4.112, 8.0, 23.451], [11.113, 1.499, 25.04], [7.614, 0.031, 23.648], [7.613, 1.497, 25.044], [4.228, 2.668, 21.39], [6.984, 1.523, 19.419], [9.363, 0.349, 25.466], [2.362, 9.414, 23.938], [4.112, 1.497, 25.044], [11.093, 7.853, 21.322], [5.863, 4.008, 21.678], [9.361, 8.044, 25.412], [4.189, 7.684, 21.274], [5.861, 8.042, 25.409], [9.364, 2.791, 25.414], [5.861, 4.159, 23.941], [7.613, 5.279, 23.65], [9.362, 4.166, 23.944], [9.177, 1.512, 21.083], [5.945, 1.441, 21.698], [9.112, 6.745, 21.13], [2.364, 8.043, 25.41], [5.863, 9.413, 23.938], [4.182, 9.019, 19.826], [8.048, 4.44, 17.25], [2.364, 5.602, 25.468], [9.434, 9.128, 21.846], [7.607, 2.752, 23.463], [4.048, 6.342, 19.684], [7.707, 4.186, 19.705], [11.197, 6.337, 19.874], [6.264, 5.158, 17.786], [1.418, 3.088, 17.421], [4.798, 8.408, 15.702], [11.272, 7.04, 17.703], [9.346, 5.668, 18.051], [6.175, 6.757, 20.912], [6.564, 1.621, 16.956], [3.188, 5.878, 15.173], [9.058, 0.299, 18.943], [6.154, 8.582, 17.461], [8.448, 8.137, 14.522], [7.622, 10.233, 16.829], [9.442, 1.516, 15.132]]}, "run_times": ["melt and quench of 2 cells with the learned potential PET-MAD, 64 runs (159 atoms): 3,173 to 6,071 s each on 4 vCPUs (AMD EPYC).", "r²SCAN relaxation, 127 runs (159 atoms): 117 to 1,198 s each on 16 vCPUs (AMD EPYC, Intel Xeon).", "HSE06 single point, 4 runs (159 atoms): 474 to 796 s each on 16 vCPUs (AMD EPYC, Intel Xeon)."]}